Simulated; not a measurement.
{"formula": "SnO(SeO3)", "space_group": "Ima2", "property": "electric field gradients and quadrupole couplings", "method": {"name": "r²SCAN", "program": "dft", "known_error": "In our tests on 74 crystals, 83 quadrupole couplings of various elements lay typically 10% from the measured ones, and within 25% four times in five, though small ones can be far off."}, "notes": ["The gradients are for atoms at rest. Vzz is the tensor's principal value of largest size. A coupling is the size of eQVzz/h, for the isotope's tabulated quadrupole moment Q (Stone, IAEA, INDC(NDS)-0833, 2021). A site's number counts its element's sites in the structure's order.", "Spin–orbit coupling is left out, which can move the gradients at and beside Sn. In our tests it moved some heavy elements' by next to nothing, and Bi's in Bi₂Se₃ by over half.", "The remaining notes are on the crystal's structure and ground state.", "The gap in r²SCAN is typically 20 to 30% too narrow, by our tests."], "values": {"sites": {"Sn": {"Vzz_1e21_V_per_m2": -5.67, "asymmetry": 0.76}, "Se": {"Vzz_1e21_V_per_m2": -35.6, "asymmetry": 0.18}, "O1": {"Vzz_1e21_V_per_m2": 15.6, "asymmetry": 0.17, "Vzz_axis": "towards a neighbouring Se", "isotope": "17O", "quadrupole_coupling_size_MHz": 9.64, "highest_NQR_line_MHz": 2.87}, "O2": {"Vzz_1e21_V_per_m2": -9.67, "asymmetry": 0.55, "Vzz_axis": "along a", "isotope": "17O", "quadrupole_coupling_size_MHz": 5.98, "highest_NQR_line_MHz": 1.7}, "O3": {"Vzz_1e21_V_per_m2": 14.0, "asymmetry": 0.43, "Vzz_axis": "towards a neighbouring Se", "isotope": "17O", "quadrupole_coupling_size_MHz": 8.69, "highest_NQR_line_MHz": 2.52}}}, "structure": {"cell": {"a": 6.572, "b": 13.379, "c": 3.964}, "sites": [["Sn", "4b", 0.25, 0.1523, 0], ["Se", "4b", 0.25, 0.6145, 0.3028], ["O", "4b", 0.25, 0.0117, 0.7838], ["O", "4b", 0.25, 0.1911, 0.5015], ["O", "8c", 0.0583, 0.6394, 0.5833]], "relaxed_in": "r²SCAN", "starting_structure": "a calculated one from the Open Quantum Materials Database"}, "ground_state": {"method": "r²SCAN", "program": "dft", "energy_above_hull_meV_per_atom": 72, "magnetic_order": "none"}, "notes_on_the_results": {"notes": ["By Löwdin's projections, O1's p orbital along the axis of Vzz holds 1.39 electrons, and the two across it 1.82 each on average; O2's p orbital along the axis of Vzz holds 1.88 electrons, and the two across it 1.61 each on average; O3's p orbital along the axis of Vzz holds 1.39 electrons, and the two across it 1.80 each on average. These counts move charge from anions to cations, so they compare only between sites with like neighbours, and to about 0.03 electron. In our tests such counts followed large changes of a gradient, but not always those of about 10%."]}, "run_times": {"this_property": ["r²SCAN single point with electric field gradients (12 atoms, 240 k-points): 18 s on 4 vCPUs (AMD EPYC).", "r²SCAN single point (12 atoms, 240 k-points): 29 s on 4 vCPUs (AMD EPYC).", "Together these used 3.1 vCPU-minutes."]}}